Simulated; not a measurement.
{"formula": "Rb3CrF6", "space_group": "Fm-3m", "property": "lattice thermal conductivity", "of": {"temperature_K": 300}, "method": {"name": "harmonic phonons by finite displacements in r²SCAN+U", "program": "Our DFT code for the forces and phonopy 4.13 for the interpolation, with our own scripts for the force constants and sums", "known_error": "In our tests of r²SCAN, 11 of 136 crystals with a measured structure had an imaginary mode, and in 7 crystals whose lowest mode was at 20i to 73i cm⁻¹, VASP's lay within 9 cm⁻¹ of it."}, "notes": ["The remaining notes are on the crystal's structure and ground state.", "In our tests on five chlorides and bromides, the gap in r²SCAN with a U was up to 1.5 eV too narrow. We have tested no fluoride, whose gap may be several eV too narrow.", "r²SCAN+U can choose the wrong magnetic order, or give one to a crystal that really has none."], "caution": "Some of these results are doubtful; see the notes after them.", "values": {"conductivity_W_per_m_K": null}, "structure": {"cell": {"a": 9.035}, "sites": [["Rb", "4a", 0, 0, 0], ["Rb", "8c", 0.25, 0.25, 0.25], ["Cr", "4b", 0.5, 0.5, 0.5], ["F", "24e", 0.2884, 0, 0]], "relaxed_in": "r²SCAN+U (U = 1 eV on Cr)", "starting_structure": "a calculated one from the Materials Cloud three-dimensional crystals database, as copied in the data set Massive Atomic Diversity"}, "ground_state": {"method": "r²SCAN+U", "program": "our DFT code", "energy_above_hull_meV_per_atom": 13, "magnetic_order": "ferromagnetic", "kind_of_order_is_decided_in_this_method": false}, "notes_on_the_results": {"notes": ["No conductivity was calculated, since the Boltzmann equation needs every phonon to be real.", "There are imaginary modes at 6 of the 6 wavevectors that were calculated. The lowest calculated mode is 75i cm⁻¹ at Γ. It has 100% of its kinetic energy on F. F moves furthest. So the crystal would distort at 0 K, unless zero-point motion prevents it. Heat can make such a structure stable, which harmonic phonons can't show.", "The remaining notes are on the crystal's structure and ground state.", "The crystal lies 13 meV per atom above another structure of this formula, one built by analogy with a form of Na₃CrF₆, in space group P2_1/c.", "The magnetic order is undecided, since the lowest states are too close to rank with confidence."]}, "run_times": {"this_property": ["Our DFT code, r²SCAN+U single point, 5 runs (10 atoms, 4×4×4 k-mesh, spin-polarised): 11 to 26 s each on 4 vCPUs (AMD EPYC), summing to 1.8 min.", "Our DFT code, r²SCAN+U single point, 20 runs (spin-polarised): from 12 s (20 atoms, 32 k-points) to 37 s (40 atoms, 16 k-points) on 16 vCPUs (AMD EPYC), summing to 8.2 min.", "Our DFT code, PBEsol+U single point, 2 runs (10 atoms, spin-polarised): 7 s (4×4×4 k-mesh) and 9 s (6×6×6 k-mesh) on 4 vCPUs (AMD EPYC).", "Our DFT code, PBEsol+U relaxation (10 atoms, 4×4×4 k-mesh, spin-polarised, 5 steps): 8 s on 4 vCPUs (AMD EPYC).", "Our DFT code, PBEsol+U single point with band energies, 3 runs (10 atoms, 6×6×6 k-mesh, spin-polarised): from 11 s (bands at 15 k-points) to 15 s (bands at 17 k-points) on 4 vCPUs (AMD EPYC), summing to 38 s.", "Our DFT code, PBEsol+U DFPT permittivity and Born charges with their ground state (10 atoms, 4×4×4 k-mesh, further k-points of its own for the field's response, spin-polarised): 25 s on 4 vCPUs (AMD EPYC).", "phonopy, phonon spectrum and thermal properties from given force constants (10 atoms): 3 s on 4 vCPUs (Intel Xeon).", "phonopy, phonon density of states from given force constants (10 atoms): 2 s on 4 vCPUs (Intel Xeon).", "Together these used 2.4 vCPU-hours."]}}